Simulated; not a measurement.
{"formula": "TiRhSb", "space_group": "F-43m", "property": "electronic permittivity and Born charges", "method": {"name": "HSE06 perturbation theory, with the ions held, on the structure from r²SCAN", "program": "dft", "known_error": "In our tests of HSE06 on 19 crystals without moments, the electronic permittivity was typically 2% from the measured one, and at worst 35% too low."}, "notes": ["The indices and the reflectance, at normal incidence, hold well below the gap and above the vibrations, and the polarisability is by Clausius and Mossotti's relation.", "The structure's stability wasn't tested in HSE06.", "The values leave out spin–orbit coupling."], "caution": "Some of these results are doubtful; see the notes after them.", "values": {"electronic_permittivity": 15.9, "refractive_index": 3.99, "principal_refractive_indices": [3.99, 3.99, 3.99], "birefringence": 0.0, "reflectance_below_the_gap": 0.359, "electronic_polarisability_Å3_per_formula_unit": 11.3, "electronic_permittivity_tensor": [[15.9, 0, 0], [0, 15.9, 0], [0, 0, 15.9]], "born_charges_e": [{"site": "Ti", "mean": 3.26}, {"site": "Rh", "mean": -5.27}, {"site": "Sb", "mean": 2.0}]}, "structure": {"cell": {"a": 6.105}, "sites": [["Ti", "4a", 0, 0, 0], ["Rh", "4c", 0.25, 0.25, 0.25], ["Sb", "4b", 0.5, 0.5, 0.5]], "relaxed_in": "r²SCAN", "starting_structure": "a calculated one from the Materials Cloud three-dimensional crystals database, as copied in the data set Massive Atomic Diversity"}, "ground_state": {"method": "r²SCAN", "program": "dft", "energy_above_hull_meV_per_atom": 0, "magnetic_order": "none"}, "notes_on_the_results": {"notes": ["Where the gap without exact exchange is narrow or closed, as it is here, HSE06's electronic permittivity can be far off.", "The remaining notes are on the crystal's structure and ground state.", "Without spin–orbit coupling, a narrow gap in r²SCAN of a compound of Sb, Te, Hg or Tl can be too wide as well as too narrow."]}, "run_times": {"this_property": ["HSE06 single point (3 atoms, 4×4×4 k-mesh): 7 s on 16 vCPUs (AMD EPYC).", "HSE06 DFPT permittivity and Born charges with their ground state (3 atoms, 4×4×4 k-mesh, 4×4×4 k-mesh for the field's response in a reduced basis, 3×3×3 k-mesh for the exact exchange in that response): 46 s on 16 vCPUs (Intel Xeon).", "Together these used 14 vCPU-minutes."]}}